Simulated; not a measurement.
{"formula": "Sr5Ga2F16", "space_group": "Ccce", "property": "lattice thermal conductivity", "of": {"temperature_K": 300}, "method": {"name": "the phonons' Boltzmann equation with three-phonon, four-phonon and isotope scattering, and wave-like tunnelling between branches, on forces from r²SCAN", "program": "The DFT code, phono3py 4.13 and FourPhonon 1.3, with our own scripts for the force constants", "known_error": "In our tests near 300 K, some in PBEsol, crystals that were too anharmonic for this method or had imaginary modes came out at 0.3 to 4 times the measured value."}, "notes": ["The crystal is taken as perfectly ordered, and any mixing of its elements on one kind of site, as in a solid solution, would usually lower the conductivity, and greatly if their masses differ widely.", "An element's sites are numbered in the order in which the structure lists them.", "Wavevectors q are in the reciprocal axes of the conventional cell. After ≡ comes the shortest equivalent one.", "The remaining notes are on the crystal's structure and ground state.", "The gap of a halide in r²SCAN is typically 25 to 35% too narrow, by our tests."], "caution": "Some of these results are doubtful; see the notes after them.", "values": {"conductivity_W_per_m_K": null}, "structure": {"origin_choice": 2, "cell": {"a": 7.525, "b": 12.625, "c": 14.233}, "sites": [["Sr", "4a", 0, 0.25, 0.25], ["Sr", "8g", 0, 0.25, 0.5335], ["Sr", "8h", 0.25, 0, 0.118], ["Ga", "8h", 0.25, 0, 0.3678], ["F", "16i", 0.0428, 0.0871, 0.8694], ["F", "16i", 0.1405, 0.0816, 0.4625], ["F", "16i", 0.167, 0.0872, 0.2715], ["F", "16i", 0.1894, 0.198, 0.1011]], "relaxed_in": "r²SCAN", "starting_structure": "a guess, made by putting other elements into another crystal's structure, and relaxing or resizing it with learned potentials"}, "ground_state": {"method": "r²SCAN", "program": "dft", "energy_above_hull_meV_per_atom": 4, "magnetic_order": "none"}, "notes_on_the_results": {"notes": ["The conductivity isn't settled, since at 300 K the calculated widths of its phonons are on average 9.4% of their frequencies, and we trust this perturbation theory only up to 8%. The fitted force constants give no imaginary phonon.", "The solution itself came to 0.96 W/(m K), as a mean over directions. That and the figures below may be far off, and count as no values. In our tests, crystals that were too anharmonic mostly came out at 0.4 to 0.9 times their measured conductivities, but CuI at 4 times. The force constants were fitted to the forces in 36 randomly displaced supercells, with Born charges found by perturbation theory with r²SCAN.", "By direction, the solution came to 0.96 W/(m K) along a, 1.00 along b and 0.91 along c.", "The heat capacity is 2.45 MJ/(m³ K). In displacements as large as classical thermal motion's, the cubic forces are 20% of the harmonic ones. The strongest bonds set that figure, which says little of a loosely held atom. Over all the modes, most of which carry little heat, the phonons' widths are on average 9.4% of their frequencies. Four-phonon collisions make 18% of the scattering of those that carry the heat.", "Half of the heat is carried by phonons below 57 cm⁻¹, and nine tenths below 238, in a spectrum that reaches 584. Half is carried by free paths of over 1.7 nm, in modes that hold 1.4% of the heat capacity. Half is carried by phonons that are faster than 1.8 km/s, and half by those that live longer than 0.95 ps. These medians follow whichever modes still carry the heat, so more scattering can raise them.", "By frequency, in steps of 50 cm⁻¹ from zero, the shares of the heat are 45, 26, 13, 5, 2, 2 and 3%, with 5% above 350. By branch, counted from the lowest at each wavevector, the first 6 carry 5, 12, 4, 2, 4 and 21%, and the other 132 together 52%.", "These are the 8 modes with the largest shares of the heat on this mesh of 90 wavevectors, each with its number of equivalent wavevectors, its frequency, speed and lifetime, and their joint share: branch 6 at q = (0, 0, 1/3), ×2, 39 cm⁻¹, 4.8 km/s, 4.4 ps, 7.1%; branch 6 at q = (0, 1/3, 0), ×2, 48 cm⁻¹, 5.2 km/s, 2.8 ps, 5.9%; branch 2 at q = (0, 1/3, 0), ×2, 24 cm⁻¹, 2.5 km/s, 11 ps, 5.5%; branch 2 at q = (1/5, 0, 0), ×2, 25 cm⁻¹, 2.7 km/s, 7.5 ps, 4.2%; branch 6 at q = (1/5, 0, 0), ×2, 40 cm⁻¹, 3.7 km/s, 3.5 ps, 3.7%; branch 8 at q = (0, 1/3, 1/3), ×4, 60 cm⁻¹, 3.4 km/s, 2.0 ps, 3.0%; branch 1 at q = (1/5, 0, 0), ×2, 17 cm⁻¹, 1.9 km/s, 7.7 ps, 2.2%; branch 6 at q = (0, 1/3, 1/3), ×4, 48 cm⁻¹, 2.4 km/s, 2.8 ps, 1.4%. The modes nearest Γ also stand for the longer waves that the mesh misses, so their shares, and those of the lowest frequencies, depend on the mesh. The four-phonon rates are sampled at random, so the lifetime and share of a mode that is scattered mostly that way can be far off.", "It would be 10% higher without four-phonon scattering, the same with one isotope of each element, and the same by relaxation times, which treat every collision as resisting the flow. Tunnelling between modes gives 65% of it, or 0.62 W/(m K), which is left out of the shares of the heat above. Our own correction for the longest sound waves, which phono3py's mesh samples poorly, gives 6% of the conductivity. In grains of 100 nm, whose walls scatter every phonon, it is 0.93 W/(m K), or 97% as much. That includes 0.62 W/(m K) of tunnelling, which was calculated again with the walls' scattering added to the modes' widths. Of the heat in those grains, tunnelling aside, half is carried below 60 cm⁻¹ and nine tenths below 258, and the lowest three branches carry 20%. With tunnelling, the conductivity within such a grain is 0.94 W/(m K) along a, 0.97 along b and 0.89 along c. Tunnelling isn't calculated again for the mean values without four-phonon scattering and with one isotope of each element, but is held at 0.62 W/(m K).", "By the fitted force constants, the lowest optical mode at Γ is 18 cm⁻¹, with 83% of its kinetic energy on F (40% on F2 and 29% on F1) and 12% on Sr; and the lowest mode of the waves that double the cell, at the zone-boundary point q = (1, 0, 0) ≡ (0, 1, 0), is 19 cm⁻¹, with 72% of its kinetic energy on F (39% on F2 and 21% on F1) and 19% on Sr (12% on Sr3). Under 40 cm⁻¹ the fit can be off by tens of cm⁻¹, and can hide a weak instability. A mode can be low because its atoms are heavy, so these shares needn't show which atom is held most loosely.", "At 300 K its phonons are strongly damped. Heat then also shifts their frequencies, which is left out, and can change the value by a third or more.", "In its harmonic spectrum, by frozen waves, a mode at Γ or on the zone's boundary is too soft, beside the calculation's noise, to be sure of its frequency or that it's real."]}, "run_times": {"this_property": ["Drawing of randomly displaced supercells: 4 s on 4 vCPUs (AMD EPYC).", "r²SCAN single point, 40 runs: from 7 s (138 atoms, 1 k-point) to 2.9 min (230 atoms, 4 k-points) on 16 vCPUs, summing to 25 min.", "r²SCAN DFPT permittivity and Born charges with their ground state (46 atoms, 18 k-points, further k-points of its own for the field's response): 44 s on 16 vCPUs (Intel Xeon).", "phono3py and FourPhonon, phonon Boltzmann transport with three-phonon scattering and randomly sampled four-phonon processes, after a fit of force constants to given forces (46 atoms, 90 three-phonon q-points): 8.3 min on 16 vCPUs (AMD EPYC).", "Together these used 9.0 vCPU-hours."]}}